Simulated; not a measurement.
{"formula": "Hf3Ti2Al", "space_group": "Cmmm", "property": "plasma frequency and Fermi velocity", "method": {"name": "r²SCAN", "program": "The DFT code and BoltzTraP2 26.3.1", "known_error": "In our tests on 28 metals, its plasma frequencies missed the measured ones by 13% in the median and were mostly too high, most of all in the magnets Fe and FeSn, at 1.7 and 2.6 times the measured."}, "notes": ["BoltzTraP2 interpolated the bands from 1105 irreducible k-points. The sums over the Fermi surface are at 300 K, without spin–orbit coupling. The plasma frequency is Drude's, unscreened. All electrons are taken to have one mean free path λ, which isn't calculated. Correlations that make electrons heavier are left out.", "These are the figures of the magnetic order that is given, and can change much with that order.", "The remaining notes are on the crystal's structure and ground state.", "r²SCAN can give a metal moments that are too large, or that the real one lacks, and can choose the wrong order."], "structure": {"cell": {"a": 4.451, "b": 13.711, "c": 3.863}, "sites": [["Hf", "2a", 0, 0, 0], ["Hf", "4i", 0, 0.3353, 0], ["Ti", "4j", 0, 0.171, 0.5], ["Al", "2c", 0.5, 0, 0.5]], "relaxed_in": "r²SCAN", "starting_structure": "a calculated one from the Alexandria database"}, "values": {"plasma_frequency_eV": 2.41, "rms_fermi_velocity_1e5_m_per_s": 2.37, "resistivity_times_mean_free_path_1e-16_ohm_m2": 21.6, "lowest_plasma_frequency_eV": 1.81, "highest_plasma_frequency_eV": 2.83, "resistivity_times_mean_free_path_along_best_axis_1e-16_ohm_m2": 15.1, "resistivity_times_mean_free_path_along_worst_axis_1e-16_ohm_m2": 39.0}, "ground_state": {"method": "r²SCAN", "program": "dft", "energy_above_hull_meV_per_atom": 59, "magnetic_order": "antiferromagnetic"}, "notes_on_the_results": {"notes": ["The plasma frequency is 2.83 eV along a, 2.50 along c and 1.81 along b, with a root mean square of 2.41. On their own k-mesh, these sums have 0.78 states per eV and atom at the Fermi level.", "The resistivity times λ is 15.1 × 10⁻¹⁶ Ω m² along a, 21.4 along c and 39.0 along b, with a harmonic mean of 21.6."]}, "run_times": {"this_property": ["r²SCAN single point with band energies, 8 runs (12 atoms, 384 k-points, spin-polarised): from 34 s (bands at 64 k-points) to 81 s (bands at 320 k-points) on 16 vCPUs (AMD EPYC), summing to 7.8 min.", "BoltzTraP2, band interpolation and Boltzmann transport, 4 runs (12 atoms): from 6 s (20 bands, 64 irreducible k-points) to 17 s (22 bands, 1,105 irreducible k-points) on 4 vCPUs (AMD EPYC), summing to 38 s.", "Together these used 2.1 vCPU-hours."]}}